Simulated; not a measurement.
{"formula": "Ca2MgF6", "space_group": "P4_2/mnm", "property": "spin–orbit splittings at the band edges", "method": {"name": "r²SCAN with spin–orbit coupling", "program": "dft", "known_error": "In our tests on 11 semiconductors with no atom heavier than tellurium, r²SCAN's split-off energies were typically 5% under the measured ones (in Carrier and Wei, arXiv:cond-mat/0403409), while its gaps are usually too narrow, and its spin splittings have had only one test against measurement (Sakano et al., arXiv:1205.3005)."}, "notes": ["The bands, and so the gap, were made self-consistent with spin–orbit coupling, with no atom moved.", "The crystal has an inversion, which with time reversal keeps every level twofold, so no band's spins are split.", "The remaining notes are on the crystal's structure and ground state.", "The gap of a halide in r²SCAN is typically 25 to 35% too narrow, by our tests."], "structure": {"cell": {"a": 4.995, "c": 10.111}, "sites": [["Ca", "4e", 0, 0, 0.334], ["Mg", "2a", 0, 0, 0], ["F", "4f", 0.2846, 0.2846, 0], ["F", "8j", 0.315, 0.315, 0.349]], "relaxed_in": "r²SCAN", "starting_structure": "a calculated one from the Alexandria database"}, "values": {"r²SCAN_gap_without_the_coupling_eV": 7.64, "r²SCAN_gap_with_the_coupling_eV": 7.64, "valence_top_at": "Γ", "conduction_bottom_at": "Γ", "valence_spin_splitting_meV": 0, "valence_spin_splitting_coefficient_α_eV_Å": 0, "conduction_spin_splitting_meV": 0, "conduction_spin_splitting_coefficient_α_eV_Å": 0}, "ground_state": {"method": "r²SCAN", "program": "dft", "energy_above_hull_meV_per_atom": 70, "magnetic_order": "none"}, "notes_on_the_results": {"notes": ["Without the coupling, neither edge is a threefold level that lies clear of the other bands, so no split-off energy is given."]}, "run_times": {"this_property": ["r²SCAN+SOC single point with band energies (18 atoms, 75 k-points, with a search for the band edges over many further k-points): 14 s on 16 vCPUs (AMD EPYC)."]}}